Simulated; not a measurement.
{"formula": "AuBi2Sb2", "space_group": "C2/m", "property": "relaxed structure and formation energy", "method": {"name": "r²SCAN+rVV10", "program": "dft"}, "notes": ["The values with spin–orbit coupling rest on a further run, with no atom moved. All the others leave it out.", "The hull is built from a list of measured and predicted phases of these elements, in the same method. Most of those were relaxed by a learned potential and then loosely by DFT, which in a few left the potential's cell as it was.", "In our tests the cohesive energies of 22 transition metals missed by 0.4 eV per atom on average, and a compound carries its elements' errors in proportion.", "Without spin–orbit coupling, which lowers free atoms of Tl, Pb, Bi and Po, the cohesive energy is too high.", "The states at the Fermi level are averaged over about 0.1 eV.", "The formation energy is relative to fcc Au, rhombohedral Bi and rhombohedral Sb.", "Our list of phases has no other structure of this formula, so none was compared."], "values": {"formation_energy_eV_per_atom": 0.029, "energy_above_hull_meV_per_atom": 62, "cohesive_energy_eV_per_atom": 2.87, "band_gap_eV": 0.0, "states_at_fermi_level_per_eV_per_atom": 0.48, "unenhanced_sommerfeld_coefficient_mJ_per_K2_per_mol_of_atoms": 1.13, "density_g_per_cm3": 10.2, "volume_Å3_per_atom": 27.95, "magnetic_order": "none", "formation_energy_with_spin_orbit_eV_per_atom": 0.023, "band_gap_with_spin_orbit_eV": 0.0, "states_at_fermi_level_with_spin_orbit_per_eV_per_atom": 0.48, "dimensions_of_bonding": 3, "is_polar": false, "nearest_neighbours_Å": {"Au–Sb": 2.8, "Au–Bi": 2.94}, "neighbours": {"Au": "4 Sb at 2.80 Å and 2 Bi at 2.94 Å", "Bi": "1 Au at 2.94 Å, 2 Bi at 3.14 Å and 3 Sb (1 at 3.17 and 2 at 3.23 Å)", "Sb": "2 Au at 2.80 Å (100° apart), 1 Sb at 3.11 Å and 3 Bi (1 at 3.17 and 2 at 3.23 Å)"}, "lowest_mixture_of_other_formulas": [{"formula": "AuSb2", "space_group": "Pa-3", "share_of_atoms": 0.6, "formation_energy_eV_per_atom": -0.055, "structure_is_from": "the Materials Project"}, {"formula": "Bi", "share_of_atoms": 0.4}], "energy_above_that_mixture_meV_per_atom": 62}, "structure": {"cell": {"a": 12.975, "b": 4.28, "c": 5.213, "beta": 105.15}, "sites": [["Au", "2a", 0, 0, 0], ["Bi", "4i", 0.1903, 0, 0.7932], ["Sb", "4i", 0.4159, 0, 0.6641]], "relaxed_in": "r²SCAN+rVV10", "before_relaxation": {"source": "a calculated one from the Alexandria database", "space_group": "P-1", "cell": {"a": 4.322, "b": 5.214, "c": 6.959, "alpha": 102.12, "beta": 106.36, "gamma": 90.6}, "sites": [["Au", "1a", 0, 0, 0], ["Bi", "2i", 0.1986, 0.7983, 0.3881], ["Sb", "2i", 0.4277, 0.6767, 0.8405]]}}, "notes_on_the_results": {"notes": ["DFT reaches this structure both by itself and after a learned potential has taken the relaxation's first steps. No distortion of lower symmetry was looked for, except any that an order of spins or orbitals brings, so the crystal may be unstable against one.", "The crystal's relaxation began in space group P-1 with 5 atoms in the primitive cell, and ended within 0.03 Å of the higher symmetry of space group C2/m.", "No lower state came from starting with parallel or opposed spins."], "on_the_method": {"known_error": "On compounds with a large volume per atom in our tests, it missed measured formation enthalpies by 0.06 eV per atom and volumes by 1.7% on average. Its competing phases and elements may have used any of our builds. Put on one zero, their energies agreed within 0.13 meV per atom in nine of ten, but about one magnetic run in fifty ended in another state."}}, "run_times": {"relaxation_and_ground_state": ["The learned potential PET-MAD, first guess at the structure, which DFT may not use (5 atoms): 13 s on 4 vCPUs (Intel Xeon).", "r²SCAN+rVV10 single point, 5 runs (5 atoms): from 8 s (240 k-points, light settings) to 11 s (72 k-points, spin-polarised) on 4 vCPUs (AMD EPYC), summing to 49 s.", "r²SCAN+rVV10 single point, 7 runs (spin-polarised, light settings): from 8 s (5 atoms, 240 k-points) to 14 s (10 atoms, 120 k-points) on 16 vCPUs (AMD EPYC), summing to 73 s.", "r²SCAN+rVV10 relaxation, 4 runs (5 atoms): from 10 s (120 k-points, 6 steps) to 32 s (672 k-points, 8 steps) on 16 vCPUs (AMD EPYC), summing to 92 s.", "r²SCAN+rVV10 single point with band energies (5 atoms, 360 k-points, bands at 809 k-points): 15 s on 16 vCPUs (AMD EPYC).", "r²SCAN+rVV10 single point with density of states (5 atoms, 144 k-points, 1,152-point k-mesh for the density of states): 8 s on 16 vCPUs (AMD EPYC).", "r²SCAN+rVV10+SOC single point with density of states (5 atoms, 144 k-points, 1,152-point k-mesh for the density of states): 27 s on 16 vCPUs (AMD EPYC).", "Together these used 61 vCPU-minutes."]}}